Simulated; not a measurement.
{"formula": "MgPtTaO6", "space_group": "P4_2nm", "property": "relaxed structure and formation energy", "method": {"name": "r²SCAN", "program": "our DFT code", "known_error": "On oxides and halides in our tests, it missed measured formation enthalpies by 0.07 eV per atom and volumes by 1% on average. Its competing phases and elements may have used one too. Put on one zero, their energies agreed within 0.13 meV per atom in nine of ten, but about one magnetic run in fifty ended in another state."}, "notes": ["A learned potential took the relaxation's first steps, and DFT finished it. No distortion of lower symmetry was looked for, except any that an order of spins or orbitals brings, so the crystal may be unstable against one.", "The values with spin–orbit coupling rest on a further run, with no atom moved and the spins started along c. All the others leave it out. In our tests on six compounds, our DFT code and VASP differed by 0.01 eV per atom on average in the coupling's effect on the formation energy.", "The hull is built from a list of measured and predicted phases of these elements, in the same method. Most of those were relaxed by a learned potential and then loosely by DFT, which in a few left the potential's cell as it was.", "In our tests the cohesive energies of 22 transition metals missed by 0.4 eV per atom on average, and a compound carries its elements' errors in proportion.", "A label such as O1 counts that element's sites, in the structure's order.", "The formation energy is relative to hcp Mg, fcc Pt, bcc Ta and O₂ molecules.", "Our list of phases has no other structure of this formula, so none was compared.", "Without a U, r²SCAN can turn an insulating oxide or halide with moments into a metal.", "r²SCAN can give a metal moments that are too large, or that the real one lacks, and can choose the wrong order."], "caution": "Some of these results are doubtful; see the notes after them.", "values": {"formation_energy_eV_per_atom": -2.041, "energy_above_hull_meV_per_atom": 78, "cohesive_energy_eV_per_atom": 5.64, "band_gap_eV": 0.0, "states_at_fermi_level_per_eV_per_atom": 0.27, "unenhanced_sommerfeld_coefficient_mJ_per_K2_per_mol_of_atoms": 0.63, "density_g_per_cm3": 8.21, "volume_Å3_per_atom": 11.15, "magnetic_order": "ferromagnetic", "kind_of_order_is_decided_in_this_method": true, "net_moment_μB_per_formula_unit": 1.0, "formation_energy_with_spin_orbit_eV_per_atom": -2.057, "band_gap_with_spin_orbit_eV": 0.0, "states_at_fermi_level_with_spin_orbit_per_eV_per_atom": 0.47, "dimensions_of_bonding": 3, "is_polar": true, "nearest_neighbours_Å": {"Pt–O": 1.96, "Ta–O": 1.96, "Mg–O": 2.05}, "neighbours": {"Mg": "6 O (4 at 2.05 and 2 at 2.11 Å) [MgO₆ octahedron, angles 79 to 101°]", "Pt": "6 O (2 at 1.96, 2 at 1.97 and 2 at 1.99 Å) [PtO₆ octahedron, angles 78 to 100°]", "Ta": "6 O (2 at 1.96, 2 at 1.99 and 2 at 2.00 Å) [TaO₆ octahedron, angles 77 to 98°]", "O1": "1 Pt at 1.99 Å, 1 Ta at 2.00 Å and 1 Mg at 2.05 Å", "O2": "1 Pt at 1.97 Å, 1 Ta at 1.99 Å and 1 Mg at 2.05 Å", "O3": "1 Pt at 1.96 Å, 1 Ta at 1.96 Å and 1 Mg at 2.11 Å"}, "shortest_distances_of_other_pairs_Å": {"Mg–Ta": 3.06, "Mg–Pt": 3.06, "Pt–Ta": 3.12}, "lowest_mixture_of_other_formulas": [{"formula": "MgTa2O6", "space_group": "Pbcn", "share_of_atoms": 0.5, "formation_energy_eV_per_atom": -3.141, "structure_is_by_analogy": true}, {"formula": "PtO2", "space_group": "Pnnm", "share_of_atoms": 0.25, "formation_energy_eV_per_atom": -0.625, "structure_is_from": "the Materials Project"}, {"formula": "Mg2PtO4", "space_group": "C2", "share_of_atoms": 0.194, "formation_energy_eV_per_atom": -2.009, "structure_is_by_analogy": true}, {"formula": "O2", "space_group": "C2/m", "share_of_atoms": 0.056, "formation_energy_eV_per_atom": -0.028, "structure_is_from": "the Materials Project"}], "energy_above_that_mixture_meV_per_atom": 78}, "structure": {"cell": {"a": 4.663, "c": 9.233}, "sites": [["Mg", "2a", 0, 0, 0], ["Pt", "2a", 0, 0, 0.3316], ["Ta", "2a", 0, 0, 0.669], ["O", "4c", 0.1888, 0.1888, 0.4996], ["O", "4c", 0.1979, 0.1979, 0.1715], ["O", "4c", 0.2036, 0.2036, 0.8243]], "relaxed_in": "r²SCAN", "before_relaxation": {"source": "a calculated one from the Alexandria database", "space_group": "P4_2nm", "cell": {"a": 4.719, "c": 9.345}, "sites": [["Mg", "2a", 0, 0, 0], ["Pt", "2a", 0, 0, 0.3313], ["Ta", "2a", 0, 0, 0.669], ["O", "4c", 0.1883, 0.1883, 0.5], ["O", "4c", 0.1986, 0.1986, 0.1707], ["O", "4c", 0.2032, 0.2032, 0.8232]]}}, "notes_on_the_results": {"notes": ["The states at the Fermi level are averaged over about 0.1 eV. Its bands overlap so little that this average may be what gives it most of them, so they and the Sommerfeld coefficient are only rough.", "Through its 6 O, Mg shares edges with 1 Pt and 1 Ta, and corners with 4 Pt and 4 Ta. Through its 6 O, Pt shares edges with 1 Mg and 1 Ta, and corners with 4 Mg and 4 Ta. Through its 6 O, Ta shares edges with 1 Mg and 1 Pt, and corners with 4 Mg and 4 Pt.", "The MgTa₂O₆ in the mixture lies 6 meV per atom below a measured form, which is in space group P4_2/mnm (COD 2002433).", "It has no gap, as the valence and conduction bands overlap, by at least 0.15 eV.", "With spin–orbit coupling it has no gap, as the valence and conduction bands, of both spins together, overlap by at least 0.12 eV. Without it there is none, as they overlap by at least 0.15 eV. The two overlaps come from different k-points, so a change in them needn't all be the coupling's.", "Spin–orbit coupling takes its largest spin moment from 0.29 to 0.20 μB."]}, "run_times": {"relaxation_and_ground_state": ["The learned potential PET-MAD, first guess at the structure, which DFT may not use (18 atoms): 11 s on 4 vCPUs (Intel Xeon).", "Our DFT code, r²SCAN single point, 7 runs (18 atoms): from 14 s (128 k-points, light settings) to 37 s (128 k-points, spin-polarised, light settings) on 4 vCPUs (AMD EPYC), summing to 3.1 min.", "Our DFT code, r²SCAN single point, 10 runs (spin-polarised): from 14 s (18 atoms, 256 k-points, light settings) to 2.0 min (72 atoms, 64 k-points, light settings) on 16 vCPUs (AMD EPYC), summing to 7.7 min.", "Our DFT code, r²SCAN relaxation, 7 runs (spin-polarised): from 29 s (18 atoms, 192 k-points, 6 steps) to 7.9 min (72 atoms, 216 k-points, 2 steps) on 16 vCPUs (AMD EPYC), summing to 22 min.", "Our DFT code, r²SCAN single point with band energies, 5 runs (18 atoms, 864 k-points, spin-polarised): from 38 s (bands at 10 k-points) to 66 s (bands at 366 k-points) on 16 vCPUs (AMD EPYC), summing to 4.0 min.", "Our DFT code, r²SCAN single point with density of states (18 atoms, 128 k-points, 1,024-point k-mesh for the density of states, spin-polarised): 24 s on 16 vCPUs (AMD EPYC).", "Our DFT code, r²SCAN+SOC single point with density of states (18 atoms, 128 k-points, 1,024-point k-mesh for the density of states): 3.8 min on 16 vCPUs (AMD EPYC).", "Our DFT code, r²SCAN+SOC single point with band energies (18 atoms, 128 k-points, bands at 19 k-points): 83 s on 16 vCPUs (AMD EPYC).", "Together these used 11 vCPU-hours."]}}